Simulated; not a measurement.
{"formula": "Cs3Al2F9", "space_group": "P6_3/mmc", "property": "refractive index and optical absorption", "method": {"name": "r²SCAN by independent particles, moved to HSE06's gap, without excitons, local fields, phonons or spin–orbit coupling", "program": "dft", "known_error": "In our tests on 54 crystals with direct gaps over 1.2 eV, it missed the refractive index measured below the gap by 3% on average, while Abbe numbers were about a quarter too high, and absorption near the edge was often only half the measured."}, "notes": ["The onsets rest on HSE06's gap, which is too narrow in such halides, and leave out excitons, which lower a real edge and so take back part of that error. In our tests on five, that gap lay from 1.5 eV under the measured edge of absorption to 0.3 above it.", "The remaining notes are on the crystal's structure and ground state.", "The gap of a halide in r²SCAN is typically 25 to 35% too narrow, by our tests."], "structure": {"cell": {"a": 6.252, "c": 14.503}, "sites": [["Cs", "2c", "1/3", "2/3", 0.25], ["Cs", "4f", "1/3", "2/3", 0.5645], ["Al", "4e", 0, 0, 0.1562], ["F", "6h", 0.874, 0.748, 0.25], ["F", "12k", 0.1415, 0.283, 0.0992]], "relaxed_in": "r²SCAN", "starting_structure": "a measured one from the Crystallography Open Database"}, "values": {"refractive_index_at_long_wavelengths": 1.46, "electronic_permittivity": 2.12, "refractive_index_at_589_nm": 1.46, "refractive_index_at_589_nm_by_polarisation": {"across c": 1.47, "along c": 1.46}, "birefringence_at_long_wavelengths": 0.005, "birefringence_at_589_nm": 0.005, "abbe_number": 100, "onset_of_direct_absorption_at_1_per_μm_eV": 9.54, "onset_above_band_gap_eV": 0.32, "onset_of_direct_absorption_at_10_per_μm_eV": 10.45, "direct_absorption_at_589_nm_per_μm": 0, "efficiency_of_an_ideal_solar_cell_0.5_μm_thick_by_direct_absorption_percent": 0.0}, "ground_state": {"method": "r²SCAN", "program": "dft", "energy_above_hull_meV_per_atom": 0, "magnetic_order": "none"}, "notes_on_the_results": {"notes": ["Every transition is moved up by 1.25 eV, which makes the least direct gap 9.36 eV, as in HSE06. The band gap in HSE06 is 9.22 eV, and without phonons nothing is absorbed between the two.", "The transition across r²SCAN's least direct gap, at Γ, is forbidden or nearly so: its Kane energy 2|p|²/m is under 0.01 eV. The first transition at that point whose mean Kane energy is 1 eV or more lies 0.16 eV higher.", "Some polarisation reaches 1 per μm at 9.50 eV, and at 9.60 eV all of them do, a spread of 0.10 eV. By axis, it is first reached at 9.60 eV across c and 9.50 eV along c.", "Up to 16 eV, the mean ε₂, smoothed, has peaks of 1.8 at 13.0 eV and 4.4 at 15.6 eV."]}, "run_times": {"this_property": ["HSE06 single point with band energies (28 atoms, 18 k-points, bands at 2 k-points): 35 s on 16 vCPUs (AMD EPYC).", "r²SCAN single point with independent-particle optics, 2 runs (28 atoms, 50 k-points): 26 s (1 k-point for the optics, 78 empty bands) and 16 min (120 empty bands) on 4 vCPUs (AMD EPYC).", "Together these used 75 vCPU-minutes."]}}